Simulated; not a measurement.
{"formula": "Pd12PtIn3", "space_group": "P4/mmm", "property": "electric field gradients and quadrupole couplings", "method": {"name": "r²SCAN", "program": "our DFT code", "known_error": "These runs use's own PAW data, which differ from the ground state's."}, "notes": ["The gradients are for atoms at rest. Vzz is the tensor's principal value of largest size. A coupling is the size of eQVzz/h, for the isotope's tabulated quadrupole moment Q (Stone, IAEA, INDC(NDS)-0833, 2021). A site's number counts its element's sites in the structure's order.", "Spin–orbit coupling is left out, which can move the gradients at and beside Pt and In. In our tests it moved some heavy elements' by next to nothing, and Bi's in Bi₂Se₃ by over half.", "We haven't compared a gradient at Pt with measurement, so the known error doesn't cover it."], "caution": "Some of these results are doubtful; see the notes after them.", "values": {"sites": {"Pd1": {"Vzz_1e21_V_per_m2": null}, "Pd2": {"Vzz_1e21_V_per_m2": -5.09, "asymmetry": 0.0, "isotope": "105Pd", "quadrupole_coupling_size_MHz": 81.2, "highest_NQR_line_MHz": 24.4}, "Pd3": {"Vzz_1e21_V_per_m2": -4.32, "asymmetry": 0.0, "isotope": "105Pd", "quadrupole_coupling_size_MHz": 69.0, "highest_NQR_line_MHz": 20.7}, "Pd4": {"Vzz_1e21_V_per_m2": -1.93, "asymmetry": 0.81, "isotope": "105Pd", "quadrupole_coupling_size_MHz": 30.9, "highest_NQR_line_MHz": 8.42}, "Pd5": {"Vzz_1e21_V_per_m2": -4.54, "asymmetry": 0.06, "isotope": "105Pd", "quadrupole_coupling_size_MHz": 72.5, "highest_NQR_line_MHz": 21.7}, "Pt": {"Vzz_1e21_V_per_m2": -7.7, "asymmetry": 0.0, "Vzz_axis": "along c"}, "In1": {"Vzz_1e21_V_per_m2": 0.21, "asymmetry": 0.0, "isotope": "115In", "quadrupole_coupling_size_MHz": 3.93, "highest_NQR_line_MHz": 0.655}, "In2": {"Vzz_1e21_V_per_m2": -0.45, "asymmetry": 0.0, "isotope": "115In", "quadrupole_coupling_size_MHz": 8.46, "highest_NQR_line_MHz": 1.41}}}, "structure": {"cell": {"a": 3.975, "c": 15.9}, "sites": [["Pd", "1a", 0, 0, 0], ["Pd", "1b", 0, 0, 0.5], ["Pd", "2g", 0, 0, 0.2462], ["Pd", "4i", 0, 0.5, 0.1219], ["Pd", "4i", 0, 0.5, 0.3731], ["Pt", "1c", 0.5, 0.5, 0], ["In", "1d", 0.5, 0.5, 0.5], ["In", "2h", 0.5, 0.5, 0.2474]], "relaxed_in": "r²SCAN", "starting_structure": "a calculated one from the Alexandria database"}, "ground_state": {"method": "r²SCAN", "program": "our DFT code", "energy_above_hull_meV_per_atom": 23, "magnetic_order": "none"}, "notes_on_the_results": {"notes": ["In 10²¹ V/m², Vzz comes out as −1.44 (asymmetry 0.00) at Pd1. That isn't given as a value, since it changes much with the k-points.", "By Löwdin's projections in our DFT code, Pt's d orbitals hold 9.03 electrons, and dxy + dx²−y² − (dxz + dyz)/2 − dz² is −0.09, with z along the axis of Vzz. These counts move charge from anions to cations, so they compare only between sites with like neighbours, and to about 0.03 electron. A positive imbalance makes Vzz more positive, but uneven p orbitals, which aren't counted, often outweigh it.", "The gradient at Pd2, Pd3, Pd4, Pd5 and Pt is what is left of large parts that cancel. In our repeats of gradients over 0.3 × 10²¹ V/m² that passed our other checks, our DFT code's and VASP's sizes differed by over a quarter at 3 of 36 sites of Pd.", "At Pd2, Pd3, Pd4, Pd5, In1 and In2, a coarser mesh of k-points may change the gradient by up to a quarter, or by 0.04 × 10²¹ V/m² where it is small.", "Where the asymmetry is near 1, Vzz's sign and axis say little."]}, "run_times": {"this_property": ["Our DFT code, r²SCAN single point with electric field gradients (16 atoms, 768 k-points): 95 s on 4 vCPUs (Intel Xeon).", "Our DFT code, r²SCAN single point with electric field gradients on a coarser k-mesh as a check (16 atoms, 392 k-points): 78 s on 4 vCPUs (Intel Xeon).", "Our DFT code, r²SCAN single point (16 atoms, 864 k-points): 47 s on 16 vCPUs (Intel Xeon).", "Together these used 24 vCPU-minutes."]}}